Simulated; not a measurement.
{"material": "amorphous La₆₈Si₂₃Hf₉ oxide", "family": "amorphous high-κ oxides", "design": {"base": "La", "second": "Si", "second_percent": 23, "third": "Hf", "third_percent": 9, "fourth": null, "fourth_percent": 0, "nitrogen": 0}, "nominal_atomic_percent": {"Hf": 3.38, "La": 25.56, "O": 62.41, "Si": 8.65}, "method": "One cell of this glass, which learned potentials quenched from the melt and DFT then relaxed. One cell's values scatter about the glass's. Springs kept the hot anions from pairing. So fast a quench leaves more disorder than a real glass has, and the composition may really crystallise or unmix. VASP then calculated the cells in r²SCAN+rVV10 at one k-point, without spin. A cell counts as relaxed if no force is over 0.15 eV/Å. A learned potential proposes how the ions follow a strain or a field, and directions in which it slides are pinned. That can leave one cell's modulus a fifth too high. The moduli are Voigt's averages, an upper bound. Neighbours are counted within 1.32 times the cation's usual distance to its three nearest anions, and their means are over the cations. The mean bond length averages each kind of bond's median. The formation energy is from the elements' crystals and molecules, whose runs had their own cutoff and k-meshes, with no correction. The electrons' responses are plain r²SCAN's. The spectrum is of independent electrons on a finer mesh, with the empty bands raised by HSE06's shift. Tauc's line is fitted where α is 30,000 to 200,000 per cm, and no gap is given where it ends well below the cells' lowest transitions. The index is at 633 nm, from ε∞ in a finite field, with that spectrum's dispersion.", "check_against_measurements": {"summary": "Against measurements on dense films and bulk glasses of oxides and oxynitrides, this method's mean error, and its root-mean-square error in a change, were: density 1% low and 5% (45 cases); Young's modulus 18% low and 21% (29 cases); index 1% high and 3% (34 cases); dielectric constant κ 3% low and 37% (76 cases); Tauc gap 13% low and 23% (31 cases, and 1 with no value). Over amorphous materials of all sorts, they were 1% high and 2% for 50 bond lengths, and 1% high and 13% for 53 coordination numbers. No formation energy or thermal conductivity was compared.", "properties": {"density": {"bar": "met", "least_change_taken_as_resolved": "12%"}, "Young's modulus": {"bar": "missed, with an error in a change of 21% (23% among films), against a bar of 11% and 64% for predicting no change", "least_change_taken_as_resolved": "26%"}, "refractive index": {"bar": "missed, with an error in a change of 4.1% among films, against a bar of 3.5% and 19% for predicting no change", "least_change_taken_as_resolved": "7%"}, "dielectric constant κ": {"bar": "missed, with an error in a change of 37% (45% among films), against a bar of 15% and 90% for predicting no change", "least_change_taken_as_resolved": "57%"}, "Tauc gap": {"bar": "missed, with an error in a change of 23%, against a bar of 9% and 39% for predicting no change", "least_change_taken_as_resolved": "26%"}, "mean bond length": {"bar": "missed, with an error in a change of 2.7% among films, against a bar of 2% and 22% for predicting no change", "least_change_taken_as_resolved": "4%"}, "mean coordination number": {"bar": "missed, with an error in a change of 13% (15% among films), against a bar of 10% and 69% for predicting no change", "least_change_taken_as_resolved": "17%"}}}, "known_limit": "In the comparison with measurements, five of nine films with much La or Zr had a calculated κ of 1.6 to 1.8 times the measured one, though two of LaLuO₃ had a third too little. So a rise in κ that comes from adding either may not be real.", "atoms_in_the_cell": {"Hf": 3, "La": 26, "O": 63, "Si": 9}, "density_g_per_cm3": 5.602, "youngs_modulus_gpa": 74.406, "mean_coordination": 5.947, "mean_bond_length_angstrom": 2.307, "formation_energy_ev_per_atom": -3.582, "static_dielectric_constant": 18.846, "refractive_index": 1.927, "tauc_gap_ev": 5.52, "bulk_modulus_gpa": 70.037, "shear_modulus_gpa": 28.122, "electronic_dielectric_constant": 3.618, "hse06_gap_between_levels_at_gamma_ev": 5.06, "failures": [], "structure_from_the_learned_potential": {"cubic_cell_side_angstrom": 11.716, "positions_angstrom": {"Hf": [[2.575, 10.82, 8.423], [5.447, 1.578, 1.715], [4.882, 10.711, 11.641]], "La": [[9.059, 2.611, 2.797], [9.636, 4.47, 6.029], [9.314, 2.612, 9.273], [6.389, 3.874, 11.02], [2.328, 6.285, 6.084], [8.615, 8.662, 1.012], [3.433, 5.529, 9.462], [11.343, 11.302, 10.479], [1.308, 2.195, 2.566], [2.594, 2.304, 10.722], [5.48, 1.194, 8.399], [8.914, 6.248, 9.257], [10.729, 4.765, 0.611], [6.022, 5.513, 6.222], [10.793, 6.918, 3.386], [5.431, 9.469, 6.901], [11.135, 9.495, 7.181], [8.741, 0.347, 6.351], [4.145, 4.465, 3.062], [7.321, 10.598, 3.501], [8.162, 9.94, 9.368], [4.598, 8.301, 3.013], [10.905, 10.951, 3.389], [0.572, 1.439, 6.56], [3.711, 0.189, 4.46], [0.34, 7.993, 11.332]], "O": [[1.852, 1.374, 4.775], [5.995, 8.424, 8.984], [9.911, 2.236, 7.055], [9.081, 0.589, 3.969], [7.157, 2.353, 9.444], [6.989, 11.072, 11.226], [1.662, 0.792, 8.881], [8.859, 11.125, 1.381], [8.785, 4.384, 10.783], [5.718, 3.604, 1.492], [6.788, 8.552, 2.559], [11.216, 6.099, 10.173], [10.026, 11.149, 8.36], [7.495, 1.652, 0.9], [3.12, 10.201, 0.849], [2.896, 9.614, 4.377], [5.34, 8.71, 11.541], [6.872, 7.68, 6.168], [4.157, 5.822, 7.373], [4.119, 10.925, 9.723], [9.053, 8.16, 7.701], [1.542, 0.619, 0.258], [1.585, 11.481, 2.701], [1.397, 3.761, 6.367], [9.223, 0.681, 10.788], [2.342, 6.626, 11.221], [10.11, 9.352, 10.681], [5.482, 10.168, 4.694], [8.565, 9.631, 5.642], [0.853, 6.245, 1.552], [6.334, 1.487, 3.679], [0.036, 5.518, 5.105], [6.558, 1.67, 6.312], [3.723, 1.955, 2.644], [9.784, 4.894, 2.699], [6.926, 11.144, 7.869], [2.469, 4.212, 0.794], [1.327, 6.111, 8.253], [1.068, 3.965, 9.791], [4.004, 11.548, 7.037], [7.812, 3.448, 4.782], [4.4, 6.447, 4.549], [3.534, 6.424, 1.855], [0.888, 8.321, 5.508], [1.889, 4.24, 3.781], [10.93, 11.282, 5.68], [5.213, 3.547, 5.004], [7.666, 7.71, 10.738], [9.296, 6.95, 5.359], [1.563, 10.664, 6.547], [1.003, 9.747, 9.212], [7.948, 4.987, 7.618], [10.95, 2.504, 1.462], [9.881, 9.043, 3.054], [10.215, 7.103, 0.913], [0.434, 10.08, 0.827], [3.093, 8.695, 6.928], [5.572, 6.161, 10.439], [4.674, 1.151, 11.601], [11.317, 2.963, 4.511], [5.474, 11.226, 1.882], [4.358, 3.36, 9.704], [10.666, 4.675, 8.213]], "Si": [[1.747, 10.981, 1.176], [6.469, 2.524, 4.949], [6.04, 7.727, 10.445], [8.438, 8.084, 6.136], [0.746, 4.057, 4.92], [8.143, 0.308, 0.234], [2.138, 9.341, 5.756], [0.264, 5.167, 9.035], [2.316, 5.856, 0.942]]}}, "structure_relaxed_by_dft": {"cubic_cell_side_angstrom": 11.703, "positions_angstrom": {"Hf": [[2.559, 10.769, 8.423], [5.437, 1.578, 1.712], [4.872, 10.695, 11.637]], "La": [[9.029, 2.631, 2.786], [9.633, 4.479, 6.024], [9.333, 2.594, 9.261], [6.401, 3.832, 11.006], [2.349, 6.277, 6.061], [8.622, 8.646, 1.011], [3.447, 5.501, 9.447], [11.346, 11.289, 10.453], [1.312, 2.216, 2.576], [2.58, 2.283, 10.689], [5.456, 1.176, 8.408], [8.897, 6.241, 9.266], [10.728, 4.761, 0.596], [6.029, 5.52, 6.194], [10.796, 6.905, 3.376], [5.423, 9.464, 6.9], [11.104, 9.48, 7.147], [8.727, 0.367, 6.342], [4.158, 4.476, 3.038], [7.316, 10.59, 3.499], [8.168, 9.932, 9.352], [4.587, 8.318, 2.979], [10.88, 10.958, 3.364], [0.578, 1.417, 6.576], [3.73, 0.214, 4.47], [0.352, 7.995, 11.302]], "O": [[1.861, 1.38, 4.781], [5.962, 8.417, 8.969], [9.912, 2.236, 7.051], [9.06, 0.617, 3.965], [7.171, 2.344, 9.405], [6.978, 11.042, 11.213], [1.608, 0.752, 8.896], [8.849, 11.104, 1.385], [8.777, 4.365, 10.786], [5.745, 3.6, 1.51], [6.784, 8.551, 2.539], [11.204, 6.105, 10.147], [10.029, 11.159, 8.34], [7.488, 1.647, 0.887], [3.121, 10.17, 0.886], [2.901, 9.611, 4.374], [5.305, 8.693, 11.534], [6.86, 7.69, 6.141], [4.164, 5.805, 7.361], [4.087, 10.922, 9.73], [9.047, 8.15, 7.7], [1.556, 0.616, 0.26], [1.565, 11.484, 2.709], [1.375, 3.726, 6.405], [9.218, 0.654, 10.765], [2.341, 6.611, 11.187], [10.098, 9.327, 10.659], [5.48, 10.179, 4.695], [8.571, 9.637, 5.648], [0.859, 6.26, 1.557], [6.317, 1.484, 3.677], [0.047, 5.51, 5.126], [6.522, 1.661, 6.309], [3.715, 1.975, 2.631], [9.779, 4.887, 2.71], [6.913, 11.124, 7.858], [2.439, 4.202, 0.803], [1.352, 6.077, 8.242], [1.009, 3.924, 9.798], [3.975, 11.546, 7.039], [7.801, 3.451, 4.793], [4.382, 6.458, 4.541], [3.544, 6.427, 1.833], [0.888, 8.304, 5.497], [1.928, 4.251, 3.833], [10.914, 11.266, 5.657], [5.198, 3.554, 4.992], [7.651, 7.726, 10.721], [9.297, 6.949, 5.348], [1.54, 10.659, 6.548], [0.994, 9.693, 9.215], [7.94, 5.046, 7.59], [10.932, 2.509, 1.45], [9.891, 9.028, 3.052], [10.201, 7.071, 0.902], [0.431, 10.064, 0.827], [3.081, 8.713, 6.946], [5.58, 6.143, 10.434], [4.684, 1.152, 11.576], [11.316, 2.96, 4.491], [5.467, 11.217, 1.885], [4.357, 3.33, 9.667], [10.643, 4.681, 8.193]], "Si": [[1.746, 10.966, 1.188], [6.452, 2.524, 4.949], [6.023, 7.721, 10.434], [8.432, 8.08, 6.127], [0.757, 4.042, 4.945], [8.135, 0.297, 0.229], [2.129, 9.342, 5.749], [0.264, 5.152, 9.017], [2.315, 5.855, 0.934]]}}, "run_times": ["melt and quench on the learned potential PET-MAD-S 1.6 (with VASP's single points, to correct its pressure), 6 runs (101 to 104 atoms): 8,299 to 14,645 s each on 4 vCPUs (AMD EPYC).", "r²SCAN+rVV10 relaxation in VASP, 6 runs (101 to 104 atoms): 534 to 1,009 s each on 16 vCPUs (AMD EPYC, Intel Xeon).", "r²SCAN response to a field in VASP, 4 runs (101 to 104 atoms): 2,601 to 4,537 s each on 16 vCPUs (AMD EPYC, Intel Xeon).", "r²SCAN+rVV10 force constants in VASP, 4 runs (101 to 104 atoms): 796 to 1,649 s each on 16 vCPUs (AMD EPYC, Intel Xeon).", "r²SCAN+rVV10 elastic constants in VASP, 6 runs (101 to 104 atoms): 1,631 to 5,226 s each on 16 vCPUs (AMD EPYC, Intel Xeon).", "HSE06 levels in VASP, 4 runs (101 to 104 atoms): 512 to 607 s each on 16 vCPUs (AMD EPYC).", "r²SCAN optical spectrum in VASP, 4 runs (101 to 104 atoms): 1,345 to 1,771 s each on 16 vCPUs (AMD EPYC)."]}